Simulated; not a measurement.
{"formula": "Co3Sn2", "space_group": "Pnma", "property": "magnetic moments under pressure", "method": {"name": "r²SCAN, from cells of slightly less and more volume with the shape and atoms relaxed, at 0 K", "program": "dft", "known_error": "In our tests of r²SCAN on three strongly magnetic metals, the net moment's fall with pressure was within 12% of the measured one in two of them, but three times too small in YFe₂, and in 29 crystals whose d ln m/d ln V was 1 or more, another meta-GGA found no magnetic order in half, and typically differed by a factor of two in the rest."}, "notes": ["The values leave out spin–orbit coupling.", "The remaining notes are on the crystal's structure and ground state.", "r²SCAN puts the magnetic metals Cr, Fe and Co too low in energy beside many of their compounds, so one that has been made can seem unstable, most of all where that element is among its competing phases. r²SCAN puts grey tin, the reference for Sn, about 0.1 eV per atom too far below white tin, the metal (against the real difference in Mehl et al., arXiv:2010.07168). So a metal's formation energy can be about 0.1 eV too high for each Sn atom, as our fit to measured intermetallics also finds, with a wide scatter. That changes its energy above the hull only where elemental Sn is a competing phase.", "r²SCAN can give a metal moments that are too large, or that the real one lacks, and can choose the wrong order."], "caution": "Some of these results are doubtful; see the notes after them.", "structure": {"cell": {"a": 7.166, "b": 5.12, "c": 8.333}, "sites": [["Co", "4c", 0.0877, 0.25, 0.1212], ["Co", "8d", 0.2239, 0.51, 0.8788], ["Sn", "4c", 0.3948, 0.25, 0.651], ["Sn", "4c", 0.4433, 0.25, 0.0969]], "relaxed_in": "r²SCAN", "starting_structure": "a calculated one from the Materials Project"}, "values": {"log_moment_slope_with_log_volume": 1.2, "hydrostatic_bulk_modulus_GPa": 124}, "ground_state": {"method": "r²SCAN", "program": "dft", "energy_above_hull_meV_per_atom": 96, "magnetic_order": "ferromagnetic"}, "notes_on_the_results": {"notes": ["With 2% less and more volume (steps of 0.02 in ln V), and the shape and atoms relaxed, in the same magnetic order, the pressure changes by +2.60 and −2.36 GPa, which is a bulk modulus of 124 GPa. Each 1% of volume changes a by 0.36%, b by 0.23% and c by 0.41%.", "The integral of the spin density's size, which is 1.01 μB per atom, changes by −2.48% when squeezed and by +2.31% when stretched, so d ln m/d ln V is 1.20. The net moment changes by −0.092 and +0.086 μB per formula unit.", "Its elastic constants didn't settle whether the structure is mechanically stable, and these results are for it with its symmetry kept."]}, "run_times": {"this_property": ["r²SCAN relaxation in a fixed cell, 8 runs (20 atoms, 280 k-points, spin-polarised): from 55 s (1 step) to 2.9 min (5 steps) on 16 vCPUs (AMD EPYC), summing to 15 min."]}}